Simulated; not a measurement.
{"formula": "Mg2Ge", "space_group": "Fm-3m", "property": "point defect", "of": {"defect": "Al on Mg's site"}, "method": {"name": "HSE06 supercell at one k-point, with the atoms held where r²SCAN left them after a search in PBEsol, and corrected for its size", "program": "VASP 6.6.1, with our DFT code for the band gap and the permittivities, and pydefect 0.10.1 for the correction", "known_error": "Twenty donors' levels were 0.13 eV from measured ones on average, but the eight deeper than 0.1 eV were 0.3 off and the worst 1.2."}, "notes": ["Charges from +1 to −1 were calculated, in a supercell of 48 atoms whose images lie 11.0 Å apart. There, at one mean-value k-point, away from Γ, VASP relaxed eight defect structures with PBEsol, and then, with r²SCAN, the best at each charge that the defect held. A relaxation stops, often at its first step in the second functional, once it is predicted to gain under 4 meV more in the first or 8 meV in the second, and that gain is counted. One that runs out of steps may have up to 50 meV left. The size correction (after Kumagai and Oba) uses a static permittivity of 19.6.", "Only the nearest neighbours are listed, so longer bonds may be left out.", "A shallow level's depth isn't the hybrid's own, since the model takes its mass and permittivity from the study in r²SCAN."], "caution": "Some of these results are doubtful; see the notes after them.", "values": {"host_band_gap_eV": 0.51, "stable_charges": [1, 0], "transition_levels": [{"charges": "+1/0", "above_valence_band_eV": 0.51, "below_conduction_band_eV": 0.0, "kind": "shallow donor"}]}, "structure": {"cell": {"a": 6.367}, "sites": [["Mg", "8c", 0.25, 0.25, 0.25], ["Ge", "4a", 0, 0, 0]], "relaxed_in": "r²SCAN", "starting_structure": "a measured one from the Crystallography Open Database"}, "ground_state": {"method": "r²SCAN", "program": "our DFT code", "energy_above_hull_meV_per_atom": 0, "magnetic_order": "none"}, "notes_on_the_results": {"notes": ["VASP then ran HSE06 on two of the defect's structures and on the perfect cell, with the atoms held. Those are the states that were stable in r²SCAN or might become so, and the hybrid hasn't tested any other charge. The valence-band top is the perfect cell's highest level, moved by r²SCAN's step from its k-point to the true top, and the gap of 0.5 eV is HSE06's by our DFT code.", "As the Fermi level rises through the gap, the defect's charge goes from +1 to 0. (+1/0) is shallow: no deeper state of its electron was found, and a hydrogen-like model with a calculated band mass of 0.26 free-electron masses binds it by under 0.01 eV. No negative state was found to be stable in the gap.", "Counting from the valence-band top, the study from r²SCAN's energies, in the same gap, has (+1/0) shallow, under 0.01 eV from the conduction-band bottom by a hydrogen-like model.", "At a charge of +1, it has 4 Ge at 2.66 Å and 6 Mg at 3.20 Å, where Mg had 4 Ge at 2.76 Å and 6 Mg at 3.18 Å.", "In HSE06 some of the charge is in a band at a charge of 0, so that state is left out.", "At a charge of −1 the extra electrons spread widely from each of the search's usual starting structures that settled in PBEsol, whose conduction band lies too low. So four distorted starting structures were relaxed again at a k-point where that band lies 0.61 eV higher. None gave a settled structure with those electrons localised in the gap. A DX centre isn't ruled out.", "These further numbers aren't settled. A state at a charge of 0 isn't counted, since some of the charge is in a band. If it is counted, then by HSE06's own states, at +1 and 0, (+1/0) lies 0.18 eV inside the conduction band. The energy of so spread an electron depends on the cell. At its one k-point, the perfect crystal's lowest empty level lies 0.47 eV above the conduction-band bottom, and the electron gains up to 0.13 eV by exchange with itself.", "The remaining notes are on the crystal's structure and ground state.", "In r²SCAN, a gap as narrow as this crystal's is often half the real one, or less."]}, "run_times": {"this_property": ["Our DFT code, r²SCAN single point (3 atoms, 5×5×5 k-mesh): 3 s on 4 vCPUs (Intel Xeon).", "Our DFT code, HSE06 single point with band energies (3 atoms, 6×6×6 k-mesh, bands at 1 k-point): 9 s on 16 vCPUs (Intel Xeon).", "Our DFT code, r²SCAN single point with band energies (3 atoms, 7×7×7 k-mesh, bands at 4 k-points): 4 s on 4 vCPUs (Intel Xeon).", "Our DFT code, r²SCAN DFPT Γ-point phonons, permittivity and Born charges with their ground state (3 atoms, 6×6×6 k-mesh, 9×9×9 k-mesh for the density and further k-points of its own for the field's response): 27 s on 4 vCPUs (Intel Xeon).", "pydefect, finite-size charge corrections, 8 runs: 1 to 2 s each on 4 vCPUs (AMD EPYC), summing to 14 s.", "Its runs, timed or not, include those on the perfect crystal, and the semilocal search for the defect's structures."]}}